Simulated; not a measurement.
{"formula": "MgPd5Au2", "space_group": "I4/mmm", "property": "band gap", "method": {"name": "HSE06, without phonons or spin–orbit coupling", "program": "dft", "known_error": "In our tests HSE06 closed several narrow gaps, of up to 0.3 eV, and an optical one of 0.75 eV. A zero can also be false where the real crystal has a lower symmetry."}, "values": {"band_gap_eV": 0.0, "band_gap_with_spin_orbit_eV": null}, "structure": {"cell": {"a": 5.623, "c": 7.91}, "sites": [["Mg", "2a", 0, 0, 0], ["Pd", "2b", 0, 0, 0.5], ["Pd", "8f", 0.25, 0.25, 0.25], ["Au", "4c", 0, 0.5, 0]], "relaxed_in": "r²SCAN", "starting_structure": "a calculated one from the Alexandria database"}, "ground_state": {"method": "r²SCAN", "program": "dft", "energy_above_hull_meV_per_atom": 0, "band_gap_eV": 0.0, "band_gap_with_spin_orbit_eV": 0.0, "magnetic_order": "none"}, "notes_on_the_results": {"notes": ["HSE06 with spin–orbit coupling wasn't run, since so plain a metal would have no gap with it either."]}, "run_times": {"this_property": ["HSE06 single point with band energies (8 atoms, 5×5×5 k-mesh, bands at 10 k-points): 17 s on 16 vCPUs (AMD EPYC)."]}}